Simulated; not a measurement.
{"formula": "K2LiGeCl5", "space_group": "Cmc2_1", "property": "band gap", "method": {"name": "HSE06, without phonons or spin–orbit coupling, but for the values that name the coupling", "program": "dft", "known_error": "In our tests on 31 oxides and halides of Zn, Cd, Ga, In, Ge, Sn or Sb, HSE06's gap was nearly always narrower than the measured one, by 0.55 eV on average."}, "notes": ["Coordinates of k are in the reciprocal axes of the conventional cell."], "values": {"band_gap_eV": 3.86, "gap_type": "direct", "valence_top_at": "zone-boundary point k = (0.5, 0.5, 0)", "conduction_bottom_at": "zone-boundary point k = (0.5, 0.5, 0)", "least_direct_gap_eV": 3.86, "band_gap_with_spin_orbit_eV": 3.85}, "structure": {"cell": {"a": 4.21, "b": 17.401, "c": 12.825}, "sites": [["K", "4a", 0, 0.1008, 0], ["K", "4a", 0, 0.15, 0.3554], ["Li", "4a", 0, 0.2286, 0.6061], ["Ge", "4a", 0, 0.4554, 0.2236], ["Cl", "4a", 0, 0.0824, 0.6143], ["Cl", "4a", 0, 0.2748, 0.0074], ["Cl", "4a", 0, 0.3355, 0.3028], ["Cl", "4a", 0, 0.3553, 0.6725], ["Cl", "4a", 0, 0.4859, 0.9045]], "relaxed_in": "r²SCAN+rVV10", "starting_structure": "a calculated one from the Alexandria database"}, "ground_state": {"method": "r²SCAN+rVV10", "program": "dft", "energy_above_hull_meV_per_atom": 77, "band_gap_eV": 3.17, "magnetic_order": "none"}, "notes_on_the_results": {"notes": ["The gap with spin–orbit coupling is HSE06's, less the 0.01 eV that the coupling takes from the gap in r²SCAN on this structure."]}, "run_times": {"this_property": ["HSE06 single point with band energies (18 atoms, 12 k-points, bands at 3 k-points): 10 s on 16 vCPUs (AMD EPYC).", "r²SCAN single point, 2 runs (18 atoms): 17 s (24 k-points) and 35 s (96 k-points) on 4 vCPUs (Intel Xeon).", "r²SCAN single point with band energies, 2 runs (18 atoms, 24 k-points): 12 s (bands at 48 k-points) and 41 s (bands at 25 k-points) on 16 vCPUs (Intel Xeon).", "r²SCAN+SOC single point with band energies (18 atoms, 24 k-points, with a search for the band edges over many further k-points): 99 s on 16 vCPUs (Intel Xeon).", "Together these used 47 vCPU-minutes.", "Of these, the runs added for a study of the band edges with spin–orbit coupling (methods run: r²SCAN, r²SCAN+SOC) used 44 vCPU-minutes.", "A calculation may also rest on runs that weren't added for it."]}}